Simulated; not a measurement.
{"formula": "Sc2Co3Ga4", "space_group": "Fmmm", "property": "electric field gradients and quadrupole couplings", "method": {"name": "r²SCAN", "program": "dft", "known_error": "In our tests on 74 crystals, none a known magnet or with a U, 83 quadrupole couplings lay typically 10% from the measured ones, but small ones can be far off, and in four salts with nearly degenerate d orbitals Fe's Mössbauer splittings were mostly 1.6 to 3 times too large."}, "notes": ["The gradients are for atoms at rest. Vzz is the tensor's principal value of largest size. A coupling is the size of eQVzz/h, for the isotope's tabulated quadrupole moment Q (Stone, IAEA, INDC(NDS)-0833, 2021). A site's number counts its element's sites in the structure's order.", "The gradients are those of the magnetic state, whose order, uneven filling of the orbitals or slight distortion can give a site a gradient or an asymmetry that the structure's symmetry forbids. Where it makes a site's atoms differ, the largest is given. An NQR line leaves out the hyperfine field of that order, which would split it.", "The remaining notes are on the crystal's structure and ground state.", "r²SCAN puts the magnetic metals Cr, Fe and Co too low in energy beside many of their compounds, so one that has been made can seem unstable, most of all where that element is among its competing phases.", "r²SCAN can give a metal moments that are too large, or that the real one lacks, and can choose the wrong order."], "caution": "Some of these results are doubtful; see the notes after them.", "structure": {"cell": {"a": 5.076, "b": 8.535, "c": 12.407}, "sites": [["Sc", "8i", 0, 0, 0.3789], ["Co", "4a", 0, 0, 0], ["Co", "8e", 0.25, 0.25, 0], ["Ga", "16m", 0, 0.1635, 0.1677]], "relaxed_in": "r²SCAN", "starting_structure": "a calculated one from the Alexandria database"}, "values": {"sites": {"Sc": {"Vzz_1e21_V_per_m2": -0.98, "asymmetry": 0.54, "isotope": "45Sc", "quadrupole_coupling_size_MHz": 5.22, "highest_NQR_line_MHz": 1.09}, "Co1": {"Vzz_1e21_V_per_m2": 1.88, "asymmetry": 0.88, "isotope": "59Co", "quadrupole_coupling_size_MHz": 19.1, "highest_NQR_line_MHz": 3.75}, "Co2": {"Vzz_1e21_V_per_m2": -4.25, "asymmetry": 0.56, "isotope": "59Co", "quadrupole_coupling_size_MHz": 43.2, "highest_NQR_line_MHz": 8.96}, "Ga": {"Vzz_1e21_V_per_m2": -7.23, "asymmetry": 0.77, "Vzz_axis": "along c", "isotope": "69Ga", "quadrupole_coupling_size_MHz": 29.9, "highest_NQR_line_MHz": 16.4}}}, "ground_state": {"method": "r²SCAN", "program": "dft", "energy_above_hull_meV_per_atom": 78, "magnetic_order": "antiferromagnetic"}, "notes_on_the_results": {"notes": ["By Löwdin's projections, Ga's p orbital along the axis of Vzz holds 0.92 electrons, and the two across it 0.77 each on average. These counts move charge from anions to cations, so they compare only between sites with like neighbours, and to about 0.03 electron. In our tests an imbalance of under 0.2 electron followed the gradient poorly.", "At Sc, Co1 and Co2, a coarser mesh of k-points may change the gradient by up to a quarter, or by 0.04 × 10²¹ V/m² where it is small.", "Where the asymmetry is near 1, Vzz's sign and axis say little."]}, "run_times": {"this_property": ["r²SCAN single point with electric field gradients, 2 runs (18 atoms, spin-polarised): 87 s (384 k-points) and 91 s (720 k-points) on 16 vCPUs (AMD EPYC).", "r²SCAN single point (18 atoms, 384 k-points, spin-polarised): 1.9 min on 16 vCPUs (AMD EPYC).", "Together these used 78 vCPU-minutes."]}}